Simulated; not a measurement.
{"formula": "NbSe2", "space_group": "P6_3/mmc", "property": "vacancy", "of": {"defect": "Nb vacancy", "charge": 0}, "method": {"name": "r²SCAN+rVV10 supercell, relaxed in a fixed cell", "program": "dft", "known_error": "In 25 pure metals the vacancy's energy was 0.3 eV from the measured one on average and up to 1.1 eV off; no alloy or metallic compound was checked, and of magnetic compounds only two oxides, whose O vacancies were 0.3 and 0.9 eV too high."}, "notes": ["An element's sites are numbered in the order in which the structure lists them.", "The remaining notes are on the crystal's structure and ground state.", "r²SCAN+rVV10 can give a metal moments that are too large, or that the real one lacks, and can choose the wrong order."], "caution": "The crystal's structure or ground state is in some doubt; see the notes after the results.", "structure": {"cell": {"a": 3.481, "c": 25.187}, "sites": [["Nb", "2a", 0, 0, 0], ["Nb", "2b", 0, 0, 0.25], ["Se", "4f", "1/3", "2/3", 0.0655], ["Se", "4f", "1/3", "2/3", 0.6842]], "relaxed_in": "r²SCAN+rVV10", "starting_structure": "a calculated one from the Materials Project"}, "values": {"formation_energy_with_its_atom_put_in_its_element_eV": null, "element_as": null, "change_of_net_moment_muB": null}, "ground_state": {"method": "r²SCAN+rVV10", "program": "dft", "energy_above_hull_meV_per_atom": 21, "magnetic_order": "antiferromagnetic"}, "notes_on_the_results": {"notes": ["Its energy isn't settled. The crystal itself has a lower form, into which the defect lets it relax. With the atom put back, the supercell of 144 atoms relaxes to 3 meV per atom under the crystal, or 0.40 eV in all. There Nb has moved furthest, by 0.20 Å, and to within 0.1 Å the space group is Pnma. In a metal, so small a gain may come from the sampling of k-points. In a supercell of 144 atoms that repeats every 10.4 Å, the calculation gave 3.80 eV for the vacancy on Nb1, against bcc Nb (space group Im-3m). The vacancy is set against the supercell relaxed without it, which lies 0.40 eV under the undistorted crystal. A lone vacancy's energy in this crystal may be very different, so nothing here counts as a value. A learned potential (PET-OMat) gave DFT its first guess.", "The remaining notes are on the crystal's structure and ground state.", "The crystal lies 21 meV per atom above another structure of this formula, a measured one (COD 1539310) in space group P6_3/mmc too but with its atoms arranged differently.", "In its magnetic order, a distortion shifts atoms by up to 0.01 Å, which is averaged out in the structure that is given."]}, "run_times": {"this_property": ["Choice of a supercell: 2 s on 16 vCPUs (AMD EPYC).", "The learned potential PET-OMat, relaxations of a supercell with a vacancy (143 atoms, 3 defect positions): 63 s on 16 vCPUs (AMD EPYC).", "r²SCAN+rVV10 relaxation in a fixed cell, 4 runs (8 k-points, spin-polarised): from 5.1 min to 22 min (both of those: 143 atoms, 9 steps) on 16 vCPUs, summing to 47 min.", "r²SCAN+rVV10 single point, 5 runs (spin-polarised): from 26 s (48 atoms, 24 k-points) to 9.2 min (143 atoms, 8 k-points) on 16 vCPUs, summing to 22 min.", "r²SCAN+rVV10 single point, 2 runs (48 k-points, spin-polarised): 16 min (144 atoms) and 24 min (143 atoms) on 32 vCPUs (Intel Xeon).", "Together these used 40 vCPU-hours.", "Its runs, timed or not, include those on the perfect crystal, but not any shared ones behind its element's energy."]}}